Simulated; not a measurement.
{"property": "binding of a point defect to a dislocation", "host": "SiC", "host_structure": "4H", "dislocation": "basal 90° Shockley partial", "burgers_vector": "1/3⟨1-100⟩, 1.78 Å long", "line": "⟨11-20⟩", "glide_plane": "(0001)", "core": "C core", "form": "glide set, with the single-period reconstruction, which in r²SCAN lies 0.08 eV/Å above the lowest form found", "defect": "B in place of C", "series": ["Substitutes for C, and its vacancy, at the basal 90° Shockley partial (C core; single period) in 4H-SiC, by defect", "B in place of C at the dislocations of 4H-SiC, by dislocation"], "definition": "The defect's energy in the perfect crystal less that at its best place found at the core, each over the same cell without it, so that a positive value means attraction. The defect is defined by the atoms added and removed, and may take any shape. The main value has the Fermi level at the middle of each method's own gap, and on each side the charge that HSE06 makes stable there, among those found. The cores' own bands keep their filling.", "cell": "A periodic cell of 896 atoms, 12.3 Å long along the line, has two straight dislocations of opposite sign, joined by a ribbon of single Shockley stacking fault. Each lies 19 Å from the nearest other, and the cell was strained to cancel its mean stress, except along the line. The two cores are chemically unlike. One dislocation takes the defect.", "method": "Plane-wave PAW DFT in our DFT code, at 0 K, with no vibrations or spin–orbit coupling. Every run has a cutoff of 330 eV (the middle of its fade, and below the program's default for many elements) and Gaussian smearing of 0.01 eV. r²SCAN relaxed the structures, at its own lattice. The values in HSE06 and a dielectric-dependent r²SCAN hybrid (15.1% exact exchange, which is 1/ε∞ in r²SCAN) are single points on those. Each supercell's energy follows our DFT code's search for lower electronic states, magnetic ones included. The reference is a perfect supercell of 896 atoms with the same length along the line. Forces are under 0.02 eV/Å, at the k-point (¼, ¼, ¼). Charged cells have Kumagai and Oba's correction, with r²SCAN's static permittivity (a mean of 10.0), and the two cells are aligned by the potential at the atoms farthest from the cores. A charge counts only where our own test finds its carriers bound to the defect, and not spread through the cell or along a core. A carrier that only a hybrid's own relaxation would trap is missed.", "search": "At the core the learned potential PET-MAD made 57 relaxations, from unlike sites and from random leaps. At each charge of the main search another learned potential relaxed 34 starts. DFT relaxed 14 structures: the lowest of those and some sites picked for their strain or bonding, and at other charges its own lowest and some with a bond opened. The perfect crystal was searched likewise, with 10 in DFT.", "known_errors": "This kind of calculation missed its small check against measurements. In Si, r²SCAN binds neutral O 44% and neutral B 90% more strongly than measured, and neutral Au 53% more weakly, though measurements average over sites. A weaker check of sites, mostly against images of nitride alloys, passed with 9 of 10: in eight cases in GaN, AlN and diamond (four from one experiment) r²SCAN puts the solute on the observed side of the core, as its size alone would, and in GaN it picks the dislocation that gathers more Al, but not the one that gathers more Mg. Binding energies in other hosts, and the charge levels, are unchecked. In 15 repeats, a cell with 1.8 times the atoms changed r²SCAN's binding by 0.025 eV (3%) on average, and by up to 0.08 eV (20%) for a charged dopant in GaAs. In 5, a longer line changed it by 0.016 eV (1%) on average. In 29 random cases, two searches from different seeds, one twice as wide and neither with exchanges of atoms, gave main values within 0.05 eV in 25. For a vacancy and an interstitial in SiC they differed by 0.6 and 0.7 eV (19 and 66%). In 6 cases the energy at some charge differed by over 0.1 eV, so the other charges and the levels are less sure. On 67 bindings in 14 semiconductors, r²SCAN in VASP differed by 0.024 eV (2%) on average, and at most by 0.18 eV (43%), for Cu in InP. That leaves out five in which VASP ended in another spin state, and those in which it gave no value. In 58 tests of r²SCAN, PBEsol and RPBE on small cells, these settings gave forces within 0.5% of those at 600 eV with the default cores.", "charge": {"at_the_core": -1, "in_the_perfect_crystal": -1}, "binding_energy_eV": {"r²SCAN": 1.11, "HSE06": 1.09, "dielectric-dependent r²SCAN hybrid": 1.13}, "agreement": "All find attraction. They span 0.04 eV, or 4% of their mean size.", "by_charge": {"+3": {"r²SCAN at the core": "leaves holes in a band", "r²SCAN in the perfect crystal": "leaves holes in a band"}, "+1": {"r²SCAN at the core": "1 C + 1 Si at 1.60–1.98 Å, 0.0 μB", "r²SCAN in the perfect crystal": "4 Si at 1.92–1.99 Å, 2.0 μB", "binding_eV": {"r²SCAN": 2.32, "HSE06": 2.66}}, "0": {"r²SCAN at the core": "1 C + 2 Si at 1.68–2.00 Å, 1.0 μB", "r²SCAN in the perfect crystal": "4 Si at 1.92–1.99 Å, 1.0 μB", "binding_eV": {"r²SCAN": 1.86, "HSE06": 1.91}}, "−1": {"r²SCAN at the core": "1 C + 3 Si at 1.75–2.01 Å, 0.0 μB", "r²SCAN in the perfect crystal": "4 Si at 1.91 Å, 0.0 μB", "binding_eV": {"r²SCAN": 1.11, "HSE06": 1.09}}}, "charge_levels": {"about": "Transitions between the charges that count, in eV above the perfect crystal's valence edge, so with no shallow, hydrogen-like ones. HSE06 has only the charges that r²SCAN makes stable in or near its gap, at the core or in the crystal. The core's are given only within the window in which the clean core stays neutral, as judged by the clean array's bands and by opening a bond to trap two carriers.", "r²SCAN": {"crystal's_gap": 2.61, "in_the_perfect_crystal": {"0/−1": 0.35}, "window": [0.51, 2.07], "at_the_core": {"0/−1": 1.1}, "binding_eV_with_the_Fermi_level_at_the_window's_ends": [1.7, 1.11]}, "HSE06": {"crystal's_gap": 3.14, "in_the_perfect_crystal": {"+1/0": 0.01, "0/−1": 0.59}, "window": [0.51, 2.61], "at_the_core": {"+1/0": 0.76, "0/−1": 1.41}, "binding_eV_with_the_Fermi_level_at_the_window's_ends": [2.16, 1.09]}}, "by_place": {"about": "r²SCAN's binding at each unlike place that it relaxed, with the charge −1 there and in the perfect crystal. The crystal has hexagonal and cubic sites, and the reference is the lower, so a place of the other sort includes their difference.", "columns": ["x from the core's middle (Å)", "y", "the clean site's volume (% over the crystal's)", "nearest atoms", "binding (eV)"], "rows": [[0.7, -0.1, -7.6, "1 C + 3 Si at 1.75–2.01 Å", 1.11], [-0.7, -0.1, -6.0, "1 C + 3 Si at 1.75–2.01 Å", 1.07], [-1.4, 2.5, 6.0, "4 Si at 1.92–1.97 Å", 0.46], [5.7, 10.2, 0.0, "4 Si at 1.91–1.92 Å", 0.08, "between the dislocations"]]}, "structures_in_r²SCAN": {"about": "Of the main states. Atoms are given in Å from the guest, with z along the line, and at the core y normal to (0001). The crystal's nearest neighbours are 1.89 Å apart. A Löwdin charge depends on its basis, and suits only a comparison of the two places.", "clean_core": {"period_ang": 3.08, "in_6.16_ang_of_line": {"rings_of_3_4_5_or_7_atoms": {"5": 2, "7": 6}, "atoms_without_their_four_usual_neighbours": {"C bonded to 1 C and 3 Si": 4}}, "shortest_and_longest_bonds_ang": {"Si–C": [1.82, 1.99], "C–C": [1.72, 1.72]}, "least_and_greatest_bond_angle_deg": [96, 134]}, "at_the_core": {"ang_from_the_core's_middle": 0.7, "side": "level with its middle", "clean_site's_Voronoi_volume_percent_over_the_crystal's": -7.6, "clean_site's_neighbours": {"C": 1, "Si": 3}, "electron's_potential_energy_at_the_clean_site_over_the_far_atoms'_eV": -0.7, "nearest_atoms": "1 C + 3 Si at 1.75–2.01 Å", "ang_off_its_site": 0.11, "host_atoms_that_moved_over_0.3_bonds": 0, "Lowdin_charge_e": -0.79, "moment_added_to_the_cell_muB": 0.0, "charge_correction_eV": 0.07, "atoms": ["B 0.00 0.00 0.00", "C -1.59 -0.01 0.74", "Si 0.92 0.73 1.46", "Si 0.52 -1.87 -0.31", "Si 0.91 0.73 -1.63", "Si -2.28 0.73 -0.75", "Si -1.91 -1.84 1.00", "C -1.49 -0.04 -2.43", "C -0.25 -2.57 1.22", "C 0.73 2.65 1.22", "C 0.10 -0.04 -3.09", "C 2.81 0.16 1.32", "C 0.09 -0.04 3.12", "C -0.24 -2.58 -1.88", "Si -0.23 3.21 -0.39", "C 2.80 0.16 -1.77", "C 2.29 -2.41 -0.32", "C 0.73 2.65 -1.90", "Si -2.33 0.73 2.31", "Si -1.89 -1.86 -2.08", "Si 0.51 -1.86 2.77"]}, "in_the_perfect_crystal": {"nearest_atoms": "4 Si at 1.91 Å", "ang_off_its_site": 0.01, "host_atoms_that_moved_over_0.3_bonds": 0, "Lowdin_charge_e": -1.15, "moment_added_to_the_cell_muB": 0.0, "charge_correction_eV": 0.07, "atoms": ["B 0.00 0.00 0.00", "Si -0.90 0.63 -1.56", "Si -0.90 0.63 1.56", "Si 1.80 0.63 0.00", "Si 0.00 -1.91 0.00", "C 0.00 0.00 -3.11", "C 0.00 0.00 3.11", "C 2.70 0.00 1.55", "C 2.70 0.00 -1.55", "C -2.69 0.00 -1.56", "C -2.69 0.00 1.56", "C 0.90 -2.55 -1.55", "C 0.90 -2.55 1.55", "C -1.79 -2.54 0.00", "C -0.90 2.55 -1.56", "C -0.90 2.55 1.56", "C 1.80 2.55 0.00", "Si 0.00 3.12 0.00"]}}, "run_times": ["r²SCAN relaxation of the host alone in the dipole's cell, with a search for lower electronic states, in our DFT code (896 atoms): 529 s on 32 vCPUs (AMD EPYC).", "a search of a defect's sites and shapes, with the learned potential PET-MAD, 2 runs (896 atoms): 198 to 316 s each on 16 vCPUs (AMD EPYC).", "r²SCAN relaxation of the defect in the dipole's cell, with a search for lower electronic states, in our DFT code, 14 runs (896 atoms): 34 to 332 s each on one H100.", "relaxations with a learned potential, and not DFT, 8 runs (896 atoms): 8 to 15 s each on one shared H100.", "HSE06 single point of the defect in the dipole's cell, with a search for lower electronic states, in our DFT code, 3 runs (896 atoms): 61 to 65 s each on one H100.", "HSE06 single point of the host alone in the dipole's cell, with a search for lower electronic states, in our DFT code (896 atoms): 61 s on one H200.", "r²SCAN relaxation of carriers that the clean core traps, in the dipole's cell, with a search for lower electronic states, in our DFT code, 2 runs (896 atoms): 3,020 to 3,118 s each on 32 vCPUs (AMD EPYC).", "dielectric-dependent r²SCAN hybrid single point of the defect in the dipole's cell, with a search for lower electronic states, in our DFT code (896 atoms): 88 s on one H100.", "dielectric-dependent r²SCAN hybrid single point of the host alone in the dipole's cell, with a search for lower electronic states, in our DFT code (896 atoms): 83 s on one H100.", "r²SCAN relaxation of the host alone in the perfect supercell, with a search for lower electronic states, in our DFT code (896 atoms): 455 s on 32 vCPUs (AMD EPYC).", "r²SCAN relaxation of the defect in the perfect supercell, with a search for lower electronic states, in our DFT code, 8 runs (896 atoms): 680 to 6,007 s each on 32 vCPUs (AMD EPYC).", "r²SCAN relaxation of the defect in the perfect supercell, with a search for lower electronic states, in our DFT code, 2 runs (896 atoms): 106 to 205 s each on one H100.", "HSE06 single point of the defect in the perfect supercell, with a search for lower electronic states, in our DFT code, 3 runs (896 atoms): 59 to 184 s each on one H200.", "HSE06 single point of the host alone in the perfect supercell, with a search for lower electronic states, in our DFT code (896 atoms): 61 s on one H200.", "dielectric-dependent r²SCAN hybrid single point of the defect in the perfect supercell, with a search for lower electronic states, in our DFT code (896 atoms): 90 s on one H100.", "dielectric-dependent r²SCAN hybrid single point of the host alone in the perfect supercell, with a search for lower electronic states, in our DFT code (896 atoms): 88 s on one H100."]}